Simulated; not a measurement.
{"formula": "AuI", "space_group": "P4_2/ncm", "property": "relaxed structure and ground state", "method": {"name": "RPBE", "program": "dft", "in_general": "The crystal is relaxed with density functional theory in a plane-wave PAW code, using RPBE, a GGA functional, with spin. DFT starts from a learned potential's guess (PET-MAD or PET-OMat) where that lies near the starting structure, and from the starting structure too where the guess goes far. A few collinear magnetic orders are tried wherever a moment survives, and the relaxation keeps the starting symmetry unless such an order lowers it. All this is at 0 K, for perfectly ordered crystals, without zero-point energy, spin–orbit coupling, a Hubbard U or long-range dispersion forces.", "caveats": ["Spin–orbit coupling, which is left out, may narrow this gap. In our tests on 207 iodides, pooled over methods from PBE and r²SCAN to hybrids and G₀W₀, it took 0.2 eV off the gap in the median, and up to 0.5."]}, "caution": "Some of these results are doubtful; see the notes after them.", "values": {"volume_Å3_per_atom": 57.8, "density_g_per_cm3": 4.65, "formation_energy_eV_per_atom": -0.182, "band_gap_eV": 2.71, "least_direct_gap_eV": 2.71, "magnetic_order": "none"}, "structure": {"origin_choice": 2, "cell": {"a": 5.693, "c": 14.265}, "sites": [["Au", "4c", 0, 0, 0.5], ["I", "4e", 0.25, 0.25, 0.1166]], "relaxed_in": "RPBE", "starting_structure": "a measured one from the Crystallography Open Database", "before_relaxation": {"space_group": "P4_2/ncm", "origin_choice": 2, "cell": {"a": 4.35, "c": 13.73}, "sites": [["Au", "4c", 0, 0, 0.5], ["I", "4e", 0.25, 0.25, 0.153]]}}, "measured": ["Measured at an unlisted temperature: a = 4.350 Å and c = 13.730 Å (Wyckoff, Crystal Structures, volume 1, 1963; COD 9008986). The relaxed volume is 78.0% larger. In the measured cell, the relaxed fractional coordinates put the farthest atom 0.50 Å from its measured place. One Au atom's 4 nearest Au in the measured crystal lie at a mean of 3.08 Å, and in the relaxed one the same atoms lie at a mean of 4.03 Å. Either the calculation or the measurement may be at fault, since published coordinates are often much less sure than the cell."], "notes_on_the_results": {"notes": ["Relaxed AuI: space group P4_2/ncm, 8 atoms in the primitive cell, 57.80 Å³ per atom, 4.65 g/cm³", "Neighbours: Au has 2 I at 2.61 Å (180° apart). I has 2 Au at 2.61 Å (101° apart).", "The strongest bonds, judged by their lengths, form chains, and the shortest contact between those is Au–Au at 4.03 Å.", "DFT ends in this structure from a learned potential's guess, which lay near the starting structure.", "Formation energy: −0.182 eV per atom, from fcc Au (space group Fm-3m) and solid I₂ (space group Cmce).", "Magnetism: no moments survive from a start with parallel spins.", "Band gap (RPBE): 2.71 eV, direct, at Γ. Spin–orbit coupling, which is left out, may narrow this gap. In our tests on 207 iodides, pooled over methods from PBE and r²SCAN to hybrids and G₀W₀, it took 0.2 eV off the gap in the median, and up to 0.5."], "on_the_method": {"caveats": ["Its layers, chains or molecules are all but unbound in this functional, so its volume probably depends on where the relaxation stopped."]}}, "run_times": {"this_calculation": ["RPBE single point (8 atoms, 32 k-points, spin-polarised): 12 s on 4 vCPUs (AMD EPYC).", "RPBE relaxation, 3 runs (8 atoms): from 9 s (18 k-points, 2 steps) to 20 s (32 k-points, 12 steps) on 4 vCPUs (AMD EPYC), summing to 41 s.", "RPBE single point with band energies, 4 runs (8 atoms, 18 k-points): from 6 s (bands at 4 k-points) to 12 s (bands at 30 k-points) on 4 vCPUs (AMD EPYC), summing to 33 s.", "Together these used 5.7 vCPU-minutes."]}}